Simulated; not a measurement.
{"material": "amorphous SiO₂/largely crystalline HfO₂ with an oxide layer of 50% Nb and 50% P", "family": "dipole layers between amorphous silica and largely crystalline hafnia", "design": {"dopant": "P", "codopant": "Nb", "share": 50}, "added_cations_1e14_per_cm2": {"Nb": 3.63, "P": 3.63}, "method": "Learned potentials made this structure. NEP89 quenched the two films, and PET-MAD relaxed them, and then, with every mass set to 25 u, melted the middle of the stack at 5000 K, held it at 3200 K for 4.5 ps, cooled it to 1400 K in 9 ps and then to 100 K, and relaxed it. r²SCAN at 500 eV (PAW, Γ point, dipole correction) then relaxed it for up to 12 steps, towards 0.12 eV/Å. Atoms tagged 0 stayed where the potentials put them, and those tagged 2 moved as one body. The undoped stacks' and crystalline oxides' values were calculated beforehand in the DFT code, with the same PAW files. A threshold shift is the vacuum step of a blank, which is the same stack with a layer of HfO₂, less this stack's. In trials with P alone, no chain of bonds joined the silica to the hafnia in 3 of 16 cells. The shift of such a cell is that of two separate faces with the oxide between them, and not of a bonded gate stack.", "check_against_measurements": "This method missed its check: for six elements, differences between mean shifts were 0.32 V off, where 0.25 was allowed and predicting no change gives 0.44. That supports a large change's direction, and not its size. The other quantities are unchecked. No measured shift was compared for Nb. No measured shift was compared for P.", "limits": "There is no silicon channel, gate metal or fixed charge, and the layer was put at the interface by hand. The potentials have no explicit long-range electrostatics. PET-MAD's energies favour large dipoles more than r²SCAN's do, so it probably exaggerates differences between layers. The slab's free faces can set its gap. The melt's height is fixed by an assumed volume for each oxide, which the added thickness mostly repeats.", "note": "This is one small glass. Its step scatters from glass to glass by 0.6 to 1.2 V, depending on the layer, so only the mean of many is a prediction. A state's shares are as the DFT code divides it among the atoms, and another division would give other shares.", "zero_of_the_shifts": "The blank only adds HfO₂ to HfO₂, which should shift nothing, yet its vacuum step lies 0.26 ± 0.05 V from that of the stack with no layer, for an unknown cause. So the zero of these shifts is unsure by about that much, and those from the blank were mostly more negative than the measured ones.", "threshold_shift_of_all_cells_V": {"mean": -0.368, "standard_error": 0.099, "cells": 125, "mean_from_the_stack_with_no_layer": -0.098}, "r2SCAN": {"vacuum_step_hafnia_less_silica_eV": -1.819, "slab_gap_eV": 2.787, "highest_filled_state_shares": {"O": 0.93, "Si": 0.0, "Hf": 0.01, "P": 0.04, "Nb": 0.01}, "lowest_empty_state_shares": {"O": 0.31, "Si": 0.01, "Hf": 0.02, "P": 0.01, "Nb": 0.65}, "threshold_shift_V": 0.792, "largest_force_left_eV_per_angstrom": 0.109, "dopants": {"Nb": {"effective_coordination_number": 4.51, "oxygen_bond_angstrom": 1.908, "share_of_its_oxygens_on_Si": 0.22, "share_of_its_oxygens_on_Hf": 0.39}, "P": {"effective_coordination_number": 3.86, "oxygen_bond_angstrom": 1.534, "share_of_its_oxygens_on_Si": 0.0, "share_of_its_oxygens_on_Hf": 0.56}}, "Si_O_Si_bridges": 46, "oxygens_on_one_Si": 4, "O_O_bonds": 0}, "structure_from_the_learned_potentials": {"cell_angstrom": [10.5, 10.5, 30.0], "elements": "O Si O Si O O O O O O Si O Si O O O O Si O Si O O O Si O O Si O O O O Si Si Si O O Si O Si O O O O O O O Si Si Si O Si O Si Si O Si O O O O Si O Si Si O O O O O O Si O O Hf O O O O O O O Hf O O Hf O O Hf Hf Hf Hf O O O O O Hf O O O O O Hf O Hf Hf Hf O Hf O Hf Hf O O O Hf O Hf Hf O O O O Hf O O O O O O Hf O O Hf O O Hf O O Hf Hf O O O P O Nb O O O O O Nb O O O P Nb O P O O O O O O P O O O Nb O", "tags": "1000110001011011010110111001100111110001110011100010011110000100000001001121121222111222111222112121122121211221121121122122122221122211211222111111111111111111111111111111", "positions_angstrom": [[0.976, 2.91, 10.364], [8.499, 0.38, 6.407], [6.005, 5.307, 8.0], [9.253, 5.872, 6.942], [7.244, 2.064, 12.026], [6.949, 3.746, 9.94], [2.183, 1.842, 8.188], [8.112, 10.235, 7.851], [0.698, 2.908, 6.268], [6.162, 9.038, 9.338], [9.8, 2.844, 7.115], [9.849, 5.856, 10.557], [0.971, 1.752, 9.264], [5.594, 0.103, 7.381], [2.862, 3.335, 11.992], [9.247, 0.546, 11.44], [1.512, 9.627, 7.857], [6.61, 8.512, 10.807], [10.091, 1.973, 8.451], [9.288, 7.174, 9.796], [4.379, 4.068, 9.812], [7.318, 10.379, 5.395], [6.997, 0.939, 9.749], [4.079, 4.257, 11.431], [6.996, 9.795, 11.748], [7.854, 5.862, 6.11], [1.434, 7.113, 6.093], [0.92, 9.477, 12.018], [2.461, 8.538, 9.87], [1.994, 0.681, 5.828], [9.397, 4.352, 7.481], [1.082, 9.284, 10.415], [10.459, 0.246, 12.507], [1.257, 3.039, 11.953], [9.632, 6.648, 13.015], [5.38, 7.743, 11.491], [5.011, 2.874, 6.193], [5.503, 6.865, 5.892], [4.252, 7.87, 5.9], [7.9, 7.565, 10.56], [3.578, 3.999, 14.84], [1.056, 0.341, 9.999], [9.069, 6.907, 8.206], [4.816, 9.271, 5.184], [10.325, 8.411, 9.903], [3.678, 5.803, 11.758], [6.988, 3.604, 11.584], [2.5, 8.381, 8.248], [2.096, 2.129, 6.584], [8.59, 2.023, 6.385], [4.398, 7.009, 12.539], [5.71, 4.23, 5.611], [5.738, 3.947, 8.876], [9.621, 5.294, 12.081], [8.179, 4.544, 12.147], [7.638, 0.717, 11.249], [0.327, 4.271, 12.473], [1.685, 7.072, 7.713], [0.053, 6.23, 5.975], [9.991, 10.393, 6.101], [1.025, 9.971, 6.327], [5.519, 3.995, 12.145], [6.66, 10.376, 8.563], [6.28, 5.552, 6.399], [3.852, 8.416, 7.367], [5.303, 1.534, 5.31], [3.381, 3.003, 6.158], [5.571, 2.79, 7.737], [1.128, 8.597, 5.498], [4.912, 0.644, 17.47], [5.718, 0.02, 5.758], [2.946, 6.941, 5.407], [1.172, 0.095, 21.09], [9.917, 6.703, 20.594], [6.388, 9.254, 22.996], [9.78, 2.752, 19.054], [1.206, 5.42, 21.006], [6.386, 4.007, 22.997], [8.717, 4.844, 15.529], [8.139, 3.681, 24.808], [8.138, 8.933, 24.809], [4.636, 5.122, 23.291], [6.463, 5.518, 19.134], [1.369, 7.93, 20.733], [9.856, 1.531, 20.781], [9.887, 9.255, 22.992], [1.145, 1.239, 24.756], [8.137, 10.37, 23.283], [4.687, 4.34, 19.151], [2.716, 1.435, 20.537], [6.825, 1.359, 16.801], [9.89, 1.281, 22.801], [4.639, 1.239, 24.755], [2.884, 4.008, 22.998], [6.074, 2.985, 19.551], [3.531, 6.175, 18.83], [4.638, 10.369, 23.284], [4.6, 0.726, 21.042], [1.135, 3.679, 24.816], [8.113, 5.432, 21.176], [9.821, 9.993, 13.813], [6.387, 6.532, 22.806], [2.887, 7.785, 24.387], [9.767, 5.209, 19.296], [2.887, 2.532, 24.383], [8.036, 4.075, 19.458], [9.888, 2.535, 24.384], [7.006, 0.524, 18.88], [8.298, 9.447, 19.239], [1.133, 8.932, 24.81], [1.137, 5.12, 23.29], [1.026, 3.922, 19.466], [8.821, 0.611, 17.125], [2.89, 1.285, 22.795], [8.158, 0.069, 21.136], [3.098, 6.893, 20.81], [4.633, 3.679, 24.811], [6.35, 6.743, 20.741], [1.111, 9.316, 19.281], [9.89, 4.004, 22.997], [8.13, 1.242, 24.753], [0.514, 7.8, 15.287], [1.143, 6.492, 24.759], [1.136, 10.371, 23.282], [2.904, 10.35, 19.056], [2.892, 6.535, 22.803], [2.886, 9.26, 23.001], [9.887, 6.531, 22.806], [8.139, 6.491, 24.761], [0.97, 2.679, 21.109], [6.479, 1.346, 20.638], [6.386, 1.282, 22.797], [4.638, 8.929, 24.809], [6.388, 7.783, 24.388], [8.03, 8.015, 15.259], [8.14, 2.67, 20.944], [9.888, 7.787, 24.385], [4.621, 5.37, 21.128], [4.73, 7.959, 20.725], [6.385, 2.534, 24.381], [8.139, 5.121, 23.288], [4.638, 6.488, 24.765], [10.004, 0.162, 19.254], [1.575, 2.018, 18.644], [6.994, 8.65, 16.209], [1.506, 5.247, 17.854], [4.001, 7.662, 15.134], [3.152, 3.386, 19.986], [7.92, 7.952, 20.546], [3.014, 1.906, 16.156], [1.931, 7.821, 18.025], [3.287, 7.95, 13.359], [10.437, 1.389, 17.513], [5.435, 2.454, 15.75], [6.743, 10.083, 15.77], [5.674, 7.857, 16.126], [4.066, 3.134, 15.911], [9.702, 8.1, 14.254], [3.477, 9.359, 15.838], [8.642, 3.473, 16.034], [9.928, 8.137, 19.115], [7.959, 2.329, 15.281], [10.122, 2.889, 16.371], [5.195, 6.677, 13.932], [3.09, 6.46, 16.314], [7.81, 3.332, 17.446], [2.428, 6.427, 17.717], [0.809, 1.634, 12.699], [4.168, 3.84, 17.321], [7.454, 8.508, 17.652], [3.201, 0.275, 17.12], [1.086, 10.414, 17.161]]}, "structure_after_r2SCAN": {"cell_angstrom": [10.5, 10.5, 30.0], "elements": "O Si O Si O O O O O O Si O Si O O O O Si O Si O O O Si O O Si O O O O Si Si Si O O Si O Si O O O O O O O Si Si Si O Si O Si Si O Si O O O O Si O Si Si O O O O O O Si O O Hf O O O O O O O Hf O O Hf O O Hf Hf Hf Hf O O O O O Hf O O O O O Hf O Hf Hf Hf O Hf O Hf Hf O O O Hf O Hf Hf O O O O Hf O O O O O O Hf O O Hf O O Hf O O Hf Hf O O O P O Nb O O O O O Nb O O O P Nb O P O O O O O O P O O O Nb O", "tags": "1000110001011011010110111001100111110001110011100010011110000100000001001121121222111222111222112121122121211221121121122122122221122211211222111111111111111111111111111111", "positions_angstrom": [[1.014, 2.926, 10.346], [8.499, 0.38, 6.407], [6.005, 5.307, 8.0], [9.253, 5.872, 6.942], [7.282, 2.074, 12.011], [6.971, 3.738, 9.914], [2.183, 1.842, 8.188], [8.112, 10.235, 7.851], [0.698, 2.908, 6.268], [6.206, 9.018, 9.307], [9.8, 2.844, 7.115], [9.932, 5.857, 10.513], [0.975, 1.757, 9.26], [5.594, 0.103, 7.381], [2.92, 3.324, 11.986], [9.274, 0.56, 11.412], [1.512, 9.627, 7.857], [6.673, 8.507, 10.767], [10.091, 1.973, 8.451], [9.337, 7.172, 9.782], [4.398, 4.076, 9.826], [7.318, 10.379, 5.395], [6.988, 0.939, 9.748], [4.134, 4.263, 11.451], [7.035, 9.788, 11.723], [7.854, 5.862, 6.11], [1.434, 7.113, 6.093], [0.906, 9.462, 12.013], [2.475, 8.545, 9.87], [1.994, 0.681, 5.828], [9.397, 4.352, 7.481], [1.096, 9.29, 10.402], [10.485, 0.28, 12.484], [1.314, 3.054, 11.928], [9.738, 6.685, 12.937], [5.438, 7.713, 11.389], [5.011, 2.874, 6.193], [5.503, 6.865, 5.892], [4.252, 7.87, 5.9], [7.959, 7.556, 10.558], [3.902, 4.176, 14.611], [1.081, 0.356, 10.018], [9.069, 6.907, 8.206], [4.816, 9.271, 5.184], [10.338, 8.44, 9.868], [3.73, 5.805, 11.787], [7.051, 3.617, 11.555], [2.5, 8.381, 8.248], [2.096, 2.129, 6.584], [8.59, 2.023, 6.385], [4.488, 7.033, 12.482], [5.71, 4.23, 5.611], [5.738, 3.947, 8.876], [9.698, 5.311, 12.042], [8.258, 4.552, 12.089], [7.662, 0.723, 11.231], [0.402, 4.293, 12.45], [1.685, 7.072, 7.713], [0.053, 6.23, 5.975], [9.991, 10.393, 6.101], [1.025, 9.971, 6.327], [5.59, 4.02, 12.13], [6.66, 10.376, 8.563], [6.28, 5.552, 6.399], [3.852, 8.416, 7.367], [5.303, 1.534, 5.31], [3.381, 3.003, 6.158], [5.571, 2.79, 7.737], [1.128, 8.597, 5.498], [5.149, 0.943, 17.383], [5.718, 0.02, 5.758], [2.946, 6.941, 5.407], [1.455, 0.25, 20.889], [10.209, 6.851, 20.392], [6.688, 9.422, 22.785], [10.087, 2.891, 18.839], [1.504, 5.565, 20.8], [6.685, 4.175, 22.786], [8.982, 4.938, 15.276], [8.438, 3.849, 24.597], [8.437, 9.1, 24.598], [4.935, 5.289, 23.08], [6.763, 5.665, 18.928], [1.663, 8.083, 20.546], [10.152, 1.681, 20.57], [10.186, 9.423, 22.781], [1.444, 1.406, 24.544], [8.436, 10.538, 23.071], [4.987, 4.493, 18.923], [3.019, 1.575, 20.332], [7.085, 1.477, 16.594], [10.189, 1.448, 22.59], [4.938, 1.406, 24.544], [3.184, 4.176, 22.787], [6.366, 3.146, 19.362], [3.829, 6.322, 18.615], [4.938, 10.536, 23.072], [4.904, 0.871, 20.848], [1.434, 3.846, 24.605], [8.406, 5.581, 20.966], [9.875, 10.072, 13.817], [6.687, 6.699, 22.595], [3.186, 7.952, 24.176], [10.062, 5.356, 19.1], [3.186, 2.7, 24.172], [8.331, 4.226, 19.247], [10.187, 2.702, 24.172], [7.31, 0.677, 18.676], [8.588, 9.591, 19.062], [1.432, 9.1, 24.599], [1.436, 5.287, 23.079], [1.325, 4.058, 19.265], [9.102, 0.72, 16.918], [3.189, 1.453, 22.584], [8.456, 0.227, 20.929], [3.393, 7.048, 20.598], [4.932, 3.847, 24.6], [6.644, 6.897, 20.526], [1.397, 9.469, 19.091], [10.19, 4.172, 22.786], [8.429, 1.41, 24.542], [0.701, 7.858, 15.177], [1.443, 6.659, 24.548], [1.435, 10.539, 23.071], [3.185, 10.484, 18.887], [3.191, 6.702, 22.592], [3.185, 9.427, 22.79], [10.186, 6.698, 22.595], [8.438, 6.658, 24.55], [1.274, 2.822, 20.894], [6.772, 1.505, 20.424], [6.685, 1.449, 22.586], [4.938, 9.096, 24.598], [6.687, 7.95, 24.176], [8.229, 8.073, 15.202], [8.443, 2.824, 20.73], [10.187, 7.955, 24.174], [4.92, 5.525, 20.914], [5.024, 8.105, 20.507], [6.684, 2.701, 24.17], [8.438, 5.288, 23.077], [4.937, 6.656, 24.554], [10.293, 0.313, 19.046], [1.889, 2.144, 18.406], [7.184, 8.714, 16.127], [1.794, 5.369, 17.67], [4.196, 7.856, 15.004], [3.462, 3.515, 19.753], [8.225, 8.104, 20.389], [3.286, 2.112, 15.931], [2.186, 7.943, 17.859], [3.418, 8.049, 13.259], [10.707, 1.518, 17.304], [5.715, 2.572, 15.507], [6.934, 10.154, 15.69], [5.86, 7.944, 16.051], [4.372, 3.297, 15.678], [9.874, 8.147, 14.157], [3.77, 9.583, 15.703], [8.912, 3.584, 15.819], [10.209, 8.29, 18.93], [8.229, 2.43, 15.082], [10.394, 3.014, 16.153], [5.354, 6.799, 13.851], [3.313, 6.589, 16.12], [8.1, 3.471, 17.238], [2.696, 6.563, 17.534], [0.86, 1.648, 12.668], [4.508, 4.006, 17.084], [7.646, 8.599, 17.575], [3.462, 0.515, 16.957], [1.375, 10.552, 16.966]]}, "run_times": ["melt and quench of 2 cells with the learned potential PET-MAD, 64 runs (172 atoms): 2,159 to 6,848 s each on 4 vCPUs (AMD EPYC, Intel Xeon).", "r²SCAN relaxation, 127 runs (172 atoms): 137 to 785 s each on 16 vCPUs (AMD EPYC, Intel Xeon).", "HSE06 single point, 4 runs (172 atoms): 536 to 922 s each on 16 vCPUs (AMD EPYC, Intel Xeon)."]}